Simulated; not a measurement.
{"material": "Fm-3m TiN(100) on Fm-3m Ir(100)", "family": "joints between two conductors", "design": {"substrate": "Ir", "film": "TiN", "fit": 1}, "method": "One abrupt interface between two stoichiometric slabs in vacuum, at 0 K, with the film strained to the substrate. Indices are on the axes of each space group's standard setting. Each crystal was relaxed beforehand in r²SCAN+rVV10 in VASP. The learned potential PET-MAD ranked its faces and endings, and with D3 chose the arrangement, and but for magnetic metals and some other magnets set the film's thinning and inner displacements and each slab's far face, which DFT holds as they are. r²SCAN+rVV10 in our DFT code (PAW, 480 eV, dipole correction) relaxed up to 6 Å on each side of the interface, and the same atoms of each slab alone, for up to three pairs of endings. The values are those of the pair with the highest work of separation less the cost of its two cuts, which is the potential's less what the bare slabs gain in DFT.", "check_against_measurements": {"summary": "The works were compared with published values for 30 pairs. The 6 pairs of solid elements, whose values rest on estimated surface energies, were 0.27 J/m² off (root mean square), but the 24 of a metal on a carbide, nitride or boride, mostly measured as liquid drops and then raised by 28% (the median by which the solid metals' calculated surface energies exceed their liquids' measured surface tensions), were 1.3 J/m² too high on average, and their differences hardly beat predicting none (1.15 against 1.26 J/m²). The work functions of 41 faces, nearly all of elements, were 0.31 eV off, and 0.11 eV too low on average. Works between other compounds, and the distance, are unchecked. About a fifth of the library was added after this comparison: most of its magnets, ordered alloys and semimetals, every crystal of over 24 atoms, and those with Pr, Nd or a noble gas.", "properties": {"work of separation": {"bar": "missed, with an error in a change of 1.18 J/m², against a bar of 0.45 and 1.44 for predicting no change", "least_change_taken_as_resolved": "1.45 J/m²"}, "contact potential": {"bar": "missed, with an error in a change of 0.41 eV, against a bar of 0.30 and 0.82 for predicting no change", "least_change_taken_as_resolved": "0.45 eV"}}}, "warnings": ["Nothing tests how far the two crystals would react in time, or whether this interface could be grown. Other faces, endings or oxygen contents can give very different values."], "substrate": {"formula": "Ir", "space_group": "Fm-3m", "lattice_lengths_A": [3.833, 3.833, 3.833], "face": "(100)", "cells_in_the_ending": 1, "outer_planes_before_relaxing": "Ir, Ir at 1.9 Å", "bare_work_function_eV": 5.74}, "film": {"formula": "TiN", "space_group": "Fm-3m", "lattice_lengths_A": [4.233, 4.233, 4.233], "face": "(100)", "cells_in_the_ending": 1, "outer_planes_before_relaxing": "TiN, TiN at 2.1 Å", "on_the_relaxed_bare_face": "each element's outermost atom lies at a depth of 0.0 Å for N and 0.2 Å for Ti", "note": "The lattice lengths are the unstrained crystal's, and the bare levels the strained film's.", "bare_work_function_eV": 2.82}, "fit": "4 cells of TiN(100) on 5 of Ir(100), with [01-1] along [01-3], in 36.7 Å² and 83 atoms; the film is strained by +1.2% and +1.2% in the plane and −0.3% along its normal", "values": {"work_of_separation_J_per_m2": 3.23, "shortest_distance_across_A": 2.15, "contact_potential_eV": -2.91}, "standard_errors": {}, "definitions": {"work_of_separation_J_per_m2": "The energy to part the interface into two relaxed slabs, with the film still strained.", "shortest_distance_across_A": "The shortest distance between an atom of the substrate and one of the film.", "contact_potential_eV": "The film's work function less the substrate's, on the bare faces that join."}, "search": ["the learned potential PET-MAD, with D3's dispersion, relaxed 32 placings, and has a work of separation of 2.95 J/m² for this one", "TiN ends, before relaxing and in one cell of its face, in TiN, TiN at 2.1 Å"], "other_endings": [], "bonding": "shortest distance across 2.15 Å (N–Ir, the film's atom first); contacts within 1.17 times their covalent radii and 0.7 Å of both atoms' shortest: N–Ir 5.4 per nm² at 2.15–2.16 Å, Ti–Ir 21.8 per nm² at 2.51–2.81 Å", "structure": {"cell_A": [[2.71, 5.42, 0.0], [-5.42, 2.71, 0.0], [0.0, 0.0, 38.4]], "symbols": "Ir Ir Ir Ir Ir Ir Ir Ir Ir Ir Ir Ir Ir Ir Ir Ir Ir Ir Ir Ir Ir Ir Ir Ir Ir Ir Ir Ir Ir Ir Ir Ir Ir Ir Ir Ti N Ti N Ti N Ti N Ti N Ti N Ti N Ti N Ti N Ti N Ti N Ti N Ti N Ti N Ti N Ti N Ti N Ti N Ti N Ti N Ti N Ti N Ti N Ti N", "substrate_atoms": 35, "positions_from_the_learned_potential_A": [[-2.7, 2.7, 7.06], [-1.35, 4.06, 8.88], [-2.71, 2.71, 10.81], [-1.36, 4.07, 12.74], [-2.71, 2.72, 14.64], [-1.34, 4.01, 16.58], [-2.75, 2.76, 18.7], [-2.7, 5.41, 7.06], [-1.35, 6.77, 8.88], [-2.71, 5.42, 10.81], [-1.36, 6.78, 12.74], [-2.7, 5.43, 14.68], [-1.3, 6.81, 16.58], [-2.69, 5.43, 18.33], [-2.7, 8.12, 7.06], [-4.06, 4.06, 8.88], [-2.71, 8.13, 10.81], [-4.07, 4.07, 12.74], [2.7, 5.42, 14.69], [-4.07, 4.07, 16.57], [2.69, 5.41, 18.33], [0.01, 2.7, 7.06], [1.36, 4.06, 8.88], [0.0, 2.71, 10.81], [1.36, 4.07, 12.74], [0.0, 2.71, 14.64], [1.3, 4.03, 16.58], [0.05, 2.66, 18.7], [0.01, 5.41, 7.06], [-1.35, 1.35, 8.88], [0.0, 5.42, 10.81], [-1.36, 1.36, 12.74], [-0.0, 5.42, 14.66], [-1.36, 1.42, 16.58], [0.0, 5.42, 18.39], [1.36, 4.75, 31.17], [-0.67, 4.08, 31.34], [-0.67, 4.08, 29.18], [1.36, 4.75, 29.2], [1.36, 4.75, 27.11], [-0.67, 4.07, 27.08], [-0.68, 4.07, 25.0], [1.36, 4.75, 25.02], [1.35, 4.76, 22.93], [-0.69, 4.07, 22.85], [-0.75, 4.16, 20.66], [1.38, 4.74, 20.93], [0.01, 2.04, 31.17], [-2.03, 1.37, 31.34], [-2.03, 1.36, 29.18], [0.01, 2.04, 29.2], [0.0, 2.04, 27.11], [-2.03, 1.36, 27.08], [-2.03, 1.37, 25.0], [0.0, 2.04, 24.98], [-0.0, 2.05, 22.88], [-2.02, 1.36, 22.85], [-1.96, 1.27, 20.66], [0.01, 2.08, 20.77], [-1.35, 6.11, 31.17], [-3.38, 5.43, 31.34], [-3.38, 5.43, 29.18], [-1.35, 6.11, 29.2], [-1.35, 6.11, 27.11], [-3.38, 5.43, 27.08], [-3.39, 5.43, 25.0], [-1.35, 6.11, 25.02], [-1.35, 6.1, 22.93], [-3.39, 5.41, 22.88], [-3.44, 5.52, 20.74], [-1.38, 6.12, 20.94], [-2.7, 3.4, 31.17], [-4.74, 2.72, 31.34], [-4.74, 2.72, 29.18], [-2.7, 3.4, 29.2], [-2.71, 3.4, 27.11], [-4.74, 2.72, 27.08], [-4.74, 2.72, 25.0], [-2.71, 3.39, 24.98], [-2.7, 3.38, 22.88], [-4.73, 2.73, 22.88], [-4.69, 2.63, 20.73], [-2.72, 3.36, 20.76]], "relaxed_positions_A": [[-2.7, 2.7, 7.06], [-1.35, 4.06, 8.88], [-2.71, 2.71, 10.81], [-1.36, 4.07, 12.74], [-2.71, 2.71, 14.64], [-1.35, 4.02, 16.57], [-2.76, 2.75, 18.69], [-2.7, 5.41, 7.06], [-1.35, 6.77, 8.88], [-2.71, 5.42, 10.81], [-1.36, 6.78, 12.74], [-2.7, 5.42, 14.67], [-1.31, 6.82, 16.58], [-2.69, 5.43, 18.33], [-2.7, 8.12, 7.06], [-4.06, 4.06, 8.88], [-2.71, 8.13, 10.81], [-4.07, 4.07, 12.74], [2.7, 5.42, 14.67], [-4.07, 4.07, 16.55], [2.69, 5.41, 18.33], [0.01, 2.7, 7.06], [1.36, 4.06, 8.88], [0.0, 2.71, 10.81], [1.36, 4.07, 12.74], [-0.0, 2.71, 14.64], [1.31, 4.02, 16.58], [0.05, 2.67, 18.69], [0.01, 5.41, 7.06], [-1.35, 1.35, 8.88], [0.0, 5.42, 10.81], [-1.36, 1.36, 12.74], [0.0, 5.42, 14.67], [-1.36, 1.4, 16.57], [0.0, 5.42, 18.38], [1.36, 4.75, 31.2], [-0.67, 4.07, 31.37], [-0.68, 4.07, 29.21], [1.36, 4.75, 29.23], [1.36, 4.75, 27.14], [-0.67, 4.07, 27.11], [-0.69, 4.07, 25.03], [1.36, 4.75, 25.05], [1.36, 4.77, 22.94], [-0.69, 4.07, 22.87], [-0.75, 4.16, 20.65], [1.38, 4.72, 20.98], [0.0, 2.04, 31.2], [-2.03, 1.36, 31.37], [-2.03, 1.36, 29.21], [0.0, 2.04, 29.23], [0.0, 2.04, 27.14], [-2.03, 1.36, 27.11], [-2.02, 1.36, 25.03], [0.0, 2.04, 25.01], [0.0, 2.07, 22.9], [-2.02, 1.37, 22.87], [-1.96, 1.27, 20.65], [0.0, 2.08, 20.76], [-1.35, 6.1, 31.2], [-3.38, 5.43, 31.37], [-3.39, 5.43, 29.21], [-1.35, 6.1, 29.23], [-1.35, 6.11, 27.14], [-3.38, 5.43, 27.11], [-3.4, 5.42, 25.02], [-1.35, 6.11, 25.05], [-1.36, 6.08, 22.94], [-3.39, 5.41, 22.89], [-3.44, 5.52, 20.73], [-1.37, 6.13, 20.98], [-2.71, 3.39, 31.2], [-4.74, 2.72, 31.37], [-4.74, 2.72, 29.21], [-2.71, 3.39, 29.23], [-2.71, 3.4, 27.14], [-4.74, 2.72, 27.11], [-4.73, 2.72, 25.02], [-2.71, 3.39, 25.01], [-2.71, 3.36, 22.9], [-4.74, 2.73, 22.89], [-4.69, 2.63, 20.73], [-2.71, 3.35, 20.76]], "largest_force_eV_per_A": 0.032}, "run_times": ["structure search with the learned potential PET-MAD and D3 (83 atoms): 90 s on 16 vCPUs (AMD EPYC).", "r²SCAN+rVV10 relaxation of a slab in our DFT code, 3 runs (35 to 83 atoms): 31 to 766 s each on 16 vCPUs (AMD EPYC, Intel Xeon).", "r²SCAN+rVV10 single point of a slab in our DFT code, 3 runs (35 to 83 atoms): 40 to 135 s each on 16 vCPUs (AMD EPYC)."]}